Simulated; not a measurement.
{"material": "amorphous SiO₂/largely crystalline HfO₂ with an oxide layer of 75% Zr and 25% Ca", "family": "dipole layers between amorphous silica and largely crystalline hafnia", "design": {"dopant": "Zr", "codopant": "Ca", "share": 25}, "added_cations_1e14_per_cm2": {"Ca": 1.81, "Zr": 5.44}, "method": "Learned potentials made this structure. NEP89 quenched the two films, and PET-MAD relaxed them, and then, with every mass set to 25 u, melted the middle of the stack at 5000 K, held it at 3200 K for 4.5 ps, cooled it to 1400 K in 9 ps and then to 100 K, and relaxed it. r²SCAN at 500 eV (PAW, Γ point, dipole correction) then relaxed it for up to 12 steps, towards 0.12 eV/Å. Atoms tagged 0 stayed where the potentials put them, and those tagged 2 moved as one body. The undoped stacks' and crystalline oxides' values were calculated beforehand in the DFT code, with the same PAW files. A threshold shift is the vacuum step of a blank, which is the same stack with a layer of HfO₂, less this stack's.", "check_against_measurements": "This method missed its check: for six elements, differences between mean shifts were 0.32 V off, where 0.25 was allowed and predicting no change gives 0.44. That supports a large change's direction, and not its size. The other quantities are unchecked. No measured shift was compared for Ca. No measured shift was compared for Zr.", "limits": "There is no silicon channel, gate metal or fixed charge, and the layer was put at the interface by hand. The potentials have no explicit long-range electrostatics. PET-MAD's energies favour large dipoles more than r²SCAN's do, so it probably exaggerates differences between layers. The slab's free faces can set its gap. The melt's height is fixed by an assumed volume for each oxide, which the added thickness mostly repeats.", "note": "This is one small glass. Its step scatters from glass to glass by 0.6 to 1.2 V, depending on the layer, so only the mean of many is a prediction. A state's shares are as the DFT code divides it among the atoms, and another division would give other shares.", "zero_of_the_shifts": "The blank only adds HfO₂ to HfO₂, which should shift nothing, yet its vacuum step lies 0.26 ± 0.05 V from that of the stack with no layer, for an unknown cause. So the zero of these shifts is unsure by about that much, and those from the blank were mostly more negative than the measured ones.", "threshold_shift_of_all_cells_V": {"mean": -0.308, "standard_error": 0.065, "cells": 126, "mean_from_the_stack_with_no_layer": -0.053}, "r2SCAN": {"vacuum_step_hafnia_less_silica_eV": -0.944, "slab_gap_eV": 3.549, "highest_filled_state_shares": {"Si": 0.0, "O": 0.96, "Hf": 0.04, "Zr": 0.0, "Ca": 0.0}, "lowest_empty_state_shares": {"Si": 0.01, "O": 0.34, "Hf": 0.1, "Zr": 0.55, "Ca": 0.0}, "threshold_shift_V": -0.672, "largest_force_left_eV_per_angstrom": 0.052, "dopants": {"Ca": {"effective_coordination_number": 5.38, "oxygen_bond_angstrom": 2.394, "share_of_its_oxygens_on_Si": 0.7, "share_of_its_oxygens_on_Hf": 0.5}, "Zr": {"effective_coordination_number": 5.3, "oxygen_bond_angstrom": 2.096, "share_of_its_oxygens_on_Si": 0.31, "share_of_its_oxygens_on_Hf": 0.76}}, "Si_O_Si_bridges": 41, "oxygens_on_one_Si": 14, "O_O_bonds": 0}, "structure_from_the_learned_potentials": {"cell_angstrom": [10.5, 10.5, 29.0], "elements": "Si O Si O O O O O O Si O O O O Si Si O Si O Si O O O O Si O Si Si O O Si O O Si Si Si O O O Si O Si O O O Si Si Si Si O O O O O O O O O O O Si Si O O Si O O Si O O O O Hf O O O O O O O O O O O Hf Hf Hf O Hf O O O O O Hf Hf O O Hf O Hf O O O Hf O O O O Hf Hf O O Hf O O O O Hf Hf O O Hf Hf O O Hf O O Hf O O O Hf Hf O O O Hf O Hf O Hf O Zr O O Ca O Ca O Zr O Zr Zr Zr O O O Zr O O O O O O", "tags": "1110101011001010111000011000011000001001101011011110011011100010000111001111212221121112122211122121222212112221222121112112111221111221122122221111111111111111111111", "positions_angstrom": [[6.043, 8.111, 11.577], [10.43, 0.881, 10.252], [3.516, 8.152, 13.337], [9.895, 1.526, 6.174], [7.587, 2.311, 14.972], [2.95, 8.216, 5.452], [2.289, 8.846, 12.62], [3.954, 6.67, 8.877], [8.659, 1.572, 12.07], [9.152, 0.346, 11.121], [7.539, 0.433, 5.406], [5.524, 9.154, 5.377], [0.64, 7.021, 11.954], [8.316, 4.594, 7.818], [5.785, 10.156, 13.778], [4.426, 3.384, 8.7], [5.717, 3.082, 18.866], [6.986, 5.237, 8.576], [1.793, 2.674, 10.405], [0.412, 2.685, 6.717], [1.203, 8.597, 7.364], [1.874, 0.763, 8.342], [1.94, 2.366, 6.301], [6.416, 6.748, 8.142], [8.208, 5.835, 11.179], [10.326, 4.081, 6.152], [7.068, 9.426, 5.848], [8.041, 10.284, 8.447], [0.317, 2.795, 8.346], [5.621, 8.379, 10.032], [3.061, 2.98, 11.382], [9.375, 7.399, 7.398], [2.1, 6.208, 6.947], [9.219, 7.242, 5.78], [4.06, 9.236, 6.107], [2.875, 1.327, 7.152], [0.436, 2.905, 13.431], [3.12, 4.274, 8.372], [8.546, 5.795, 5.455], [6.139, 2.586, 14.231], [6.348, 9.47, 12.429], [1.636, 7.568, 6.174], [1.794, 9.008, 15.565], [5.764, 4.244, 8.347], [7.173, 5.107, 10.184], [1.562, 1.722, 13.676], [8.265, 1.59, 6.283], [5.129, 7.733, 8.595], [0.394, 6.845, 10.388], [4.337, 2.944, 10.309], [7.956, 10.337, 10.063], [0.289, 7.352, 5.247], [3.415, 0.221, 6.108], [9.422, 6.196, 10.192], [4.725, 7.485, 12.384], [9.588, 9.929, 8.111], [8.871, 4.926, 12.348], [0.786, 0.294, 13.811], [9.572, 9.55, 12.0], [7.849, 1.303, 7.862], [10.303, 8.498, 8.161], [2.657, 5.803, 8.421], [1.509, 5.989, 9.571], [7.112, 9.356, 7.48], [8.732, 4.411, 6.274], [4.313, 8.902, 7.658], [8.168, 8.371, 5.246], [0.982, 1.73, 9.37], [2.78, 1.832, 12.587], [0.212, 8.279, 9.687], [4.19, 2.051, 7.798], [7.878, 3.098, 5.781], [0.371, 8.79, 13.234], [4.794, 1.123, 17.148], [7.851, 5.286, 20.058], [9.146, 4.364, 15.084], [0.814, 4.203, 23.753], [4.204, 5.607, 20.106], [4.315, 4.203, 23.753], [0.815, 9.452, 23.754], [9.567, 1.794, 21.744], [4.574, 0.212, 20.014], [7.936, 5.091, 17.359], [7.815, 9.451, 23.753], [7.907, 9.878, 16.646], [4.553, 3.156, 17.124], [5.747, 8.663, 19.886], [4.316, 9.452, 23.753], [2.446, 6.729, 19.562], [6.066, 9.769, 21.934], [6.064, 1.796, 21.744], [9.566, 9.768, 21.933], [6.154, 7.065, 18.792], [9.721, 10.111, 17.759], [1.169, 3.401, 16.487], [2.564, 8.301, 23.324], [4.312, 7.012, 23.691], [1.569, 4.952, 15.368], [9.566, 3.052, 23.326], [5.509, 1.229, 13.602], [4.316, 5.637, 22.223], [7.818, 4.202, 23.754], [7.818, 7.01, 23.694], [4.317, 1.762, 23.7], [9.475, 5.828, 18.853], [2.565, 4.521, 21.935], [4.496, 8.381, 16.647], [0.735, 5.727, 19.954], [9.566, 4.516, 21.931], [6.066, 3.051, 23.327], [9.566, 8.301, 23.325], [5.168, 5.128, 17.399], [0.816, 7.01, 23.698], [4.317, 0.39, 22.228], [2.56, 7.047, 21.74], [3.826, 8.358, 19.668], [0.816, 1.761, 23.699], [2.512, 6.577, 17.612], [5.875, 6.941, 16.723], [9.754, 9.444, 19.649], [2.567, 1.799, 21.745], [9.399, 9.711, 15.25], [8.575, 3.184, 16.744], [2.566, 3.053, 23.328], [7.85, 0.073, 20.121], [10.197, 3.929, 17.808], [2.511, 10.041, 19.543], [6.067, 4.519, 21.935], [6.066, 7.045, 21.742], [5.978, 5.084, 19.345], [8.992, 7.728, 19.21], [1.238, 8.456, 19.488], [7.644, 1.506, 17.561], [7.817, 0.387, 22.226], [0.815, 5.638, 22.224], [5.035, 3.341, 15.157], [6.619, 3.614, 13.085], [7.816, 1.76, 23.696], [0.817, 0.389, 22.227], [3.108, 6.903, 14.292], [7.818, 5.636, 22.224], [9.569, 7.044, 21.742], [6.066, 8.302, 23.323], [2.567, 9.773, 21.936], [6.341, 1.109, 19.102], [4.289, 9.46, 14.106], [2.285, 10.495, 17.61], [1.161, 5.143, 13.116], [2.718, 3.299, 17.645], [4.954, 5.26, 13.446], [10.173, 1.975, 16.189], [8.723, 6.327, 15.552], [0.792, 0.334, 20.13], [3.758, 10.088, 16.243], [0.475, 0.076, 16.072], [1.537, 6.922, 15.974], [7.295, 7.084, 11.777], [10.321, 7.161, 14.449], [3.115, 4.368, 12.202], [8.761, 3.151, 13.291], [10.219, 6.574, 16.992], [2.117, 1.771, 15.275], [6.622, 6.228, 15.008], [6.527, 9.98, 15.18], [6.404, 9.683, 18.265], [7.71, 7.88, 16.636]]}, "structure_after_r2SCAN": {"cell_angstrom": [10.5, 10.5, 29.0], "elements": "Si O Si O O O O O O Si O O O O Si Si O Si O Si O O O O Si O Si Si O O Si O O Si Si Si O O O Si O Si O O O Si Si Si Si O O O O O O O O O O O Si Si O O Si O O Si O O O O Hf O O O O O O O O O O O Hf Hf Hf O Hf O O O O O Hf Hf O O Hf O Hf O O O Hf O O O O Hf Hf O O Hf O O O O Hf Hf O O Hf Hf O O Hf O O Hf O O O Hf Hf O O O Hf O Hf O Hf O Zr O O Ca O Ca O Zr O Zr Zr Zr O O O Zr O O O O O O", "tags": "1110101011001010111000011000011000001001101011011110011011100010000111001111212221121112122211122121222212112221222121112112111221111221122122221111111111111111111111", "positions_angstrom": [[6.165, 8.042, 11.463], [10.453, 0.85, 10.24], [3.644, 8.047, 13.204], [9.895, 1.526, 6.174], [7.656, 2.264, 14.852], [2.95, 8.216, 5.452], [2.376, 8.676, 12.513], [3.954, 6.67, 8.877], [8.7, 1.46, 12.068], [9.197, 0.257, 11.101], [7.539, 0.433, 5.406], [5.524, 9.154, 5.377], [0.613, 6.949, 11.894], [8.316, 4.594, 7.818], [5.94, 10.076, 13.605], [4.426, 3.384, 8.7], [6.01, 2.889, 18.59], [6.98, 5.236, 8.544], [1.818, 2.653, 10.387], [0.412, 2.685, 6.717], [1.203, 8.597, 7.364], [1.874, 0.763, 8.342], [1.94, 2.366, 6.301], [6.404, 6.721, 8.045], [8.278, 5.78, 11.102], [10.326, 4.081, 6.152], [7.068, 9.426, 5.848], [8.041, 10.284, 8.447], [0.317, 2.795, 8.346], [5.718, 8.336, 9.94], [3.118, 2.926, 11.328], [9.375, 7.399, 7.398], [2.1, 6.208, 6.947], [9.219, 7.242, 5.78], [4.06, 9.236, 6.107], [2.875, 1.327, 7.152], [0.572, 2.791, 13.299], [3.12, 4.274, 8.372], [8.546, 5.795, 5.455], [6.232, 2.511, 14.06], [6.486, 9.415, 12.256], [1.636, 7.568, 6.174], [1.951, 8.841, 15.36], [5.764, 4.244, 8.347], [7.169, 5.108, 10.152], [1.693, 1.613, 13.536], [8.265, 1.59, 6.283], [5.138, 7.708, 8.543], [0.392, 6.816, 10.331], [4.388, 2.908, 10.278], [7.976, 10.3, 10.058], [0.289, 7.352, 5.247], [3.415, 0.221, 6.108], [9.445, 6.146, 10.066], [4.854, 7.401, 12.246], [9.588, 9.929, 8.111], [8.982, 4.853, 12.233], [0.944, 0.184, 13.646], [9.632, 9.454, 11.945], [7.849, 1.303, 7.862], [10.303, 8.498, 8.161], [2.657, 5.803, 8.421], [1.52, 5.958, 9.56], [7.112, 9.356, 7.48], [8.732, 4.411, 6.274], [4.313, 8.902, 7.658], [8.168, 8.371, 5.246], [0.984, 1.72, 9.363], [2.93, 1.735, 12.479], [0.227, 8.267, 9.676], [4.19, 2.051, 7.798], [7.878, 3.098, 5.781], [0.444, 8.687, 13.178], [5.027, 0.983, 16.908], [8.164, 5.042, 19.836], [9.366, 4.188, 14.961], [1.131, 3.926, 23.487], [4.532, 5.35, 19.835], [4.632, 3.927, 23.487], [1.132, 9.176, 23.488], [9.884, 1.517, 21.478], [4.865, -0.023, 19.761], [8.127, 4.903, 17.222], [8.132, 9.174, 23.487], [8.141, 9.705, 16.416], [4.733, 3.013, 16.929], [6.083, 8.454, 19.628], [4.634, 9.175, 23.487], [2.79, 6.48, 19.314], [6.383, 9.492, 21.668], [6.381, 1.519, 21.478], [9.884, 9.492, 21.667], [6.455, 6.865, 18.53], [9.967, 9.888, 17.519], [1.348, 3.256, 16.308], [2.882, 8.025, 23.058], [4.629, 6.735, 23.425], [1.761, 4.801, 15.196], [9.883, 2.775, 23.06], [5.634, 1.139, 13.448], [4.633, 5.36, 21.957], [8.135, 3.926, 23.488], [8.135, 6.733, 23.428], [4.634, 1.485, 23.435], [9.795, 5.613, 18.702], [2.882, 4.244, 21.669], [4.725, 8.267, 16.426], [1.076, 5.481, 19.721], [9.883, 4.239, 21.665], [6.383, 2.775, 23.061], [9.883, 8.024, 23.059], [5.394, 4.953, 17.145], [1.133, 6.733, 23.432], [4.634, 0.113, 21.962], [2.877, 6.771, 21.474], [4.16, 8.11, 19.436], [1.133, 1.484, 23.433], [2.834, 6.363, 17.364], [6.055, 6.783, 16.494], [10.041, 9.218, 19.405], [2.884, 1.522, 21.48], [9.652, 9.513, 15.016], [8.762, 3.004, 16.606], [2.883, 2.777, 23.062], [8.117, -0.2, 19.86], [10.398, 3.745, 17.656], [2.812, 9.774, 19.314], [6.384, 4.242, 21.67], [6.384, 6.768, 21.476], [6.322, 4.884, 19.047], [9.243, 7.52, 18.998], [1.546, 8.199, 19.225], [7.907, 1.266, 17.353], [8.134, 0.11, 21.96], [1.132, 5.362, 21.958], [5.086, 3.236, 14.946], [6.727, 3.53, 12.918], [8.133, 1.483, 23.43], [1.134, 0.112, 21.961], [3.328, 6.787, 14.179], [8.135, 5.359, 21.958], [9.886, 6.768, 21.476], [6.383, 8.025, 23.058], [2.884, 9.496, 21.67], [6.592, 0.914, 18.88], [4.439, 9.374, 13.923], [2.529, 10.297, 17.398], [1.194, 5.054, 12.997], [2.903, 3.133, 17.462], [5.035, 5.162, 13.296], [10.345, 1.81, 16.029], [8.928, 6.162, 15.428], [1.098, 0.074, 19.878], [3.988, 9.973, 16.032], [0.712, -0.066, 15.902], [1.755, 6.767, 15.807], [7.432, 7.054, 11.714], [10.502, 6.969, 14.343], [3.165, 4.31, 12.144], [8.864, 3.081, 13.19], [10.458, 6.365, 16.849], [2.269, 1.622, 15.126], [6.828, 6.05, 14.818], [6.738, 9.859, 14.965], [6.65, 9.501, 17.999], [7.914, 7.717, 16.412]]}, "run_times": ["melt and quench of 2 cells with the learned potential PET-MAD, 64 runs (166 atoms): 1,982 to 6,646 s each on 4 vCPUs (AMD EPYC, Intel Xeon).", "r²SCAN relaxation, 126 runs (166 atoms): 110 to 870 s each on 16 vCPUs (AMD EPYC, Intel Xeon).", "HSE06 single point, 4 runs (166 atoms): 451 to 991 s each on 16 vCPUs (AMD EPYC, Intel Xeon)."]}